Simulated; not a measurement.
{"formula": "MgCd2O3", "space_group": "P-3m1", "property": "Seebeck coefficient against doping and temperature", "of": {"carriers": "holes"}, "method": {"name": "Boltzmann equation at a constant relaxation time, on r²SCAN's bands with spin–orbit coupling", "program": "The DFT code and BoltzTraP2 26.3.1", "known_error": "In our only tests with gaps over 1 eV in r²SCAN, on three oxides and TiCoSb, whose gaps reach 2.2 eV, it fell short of all 14 measured coefficients, typically by a third. Our checks add no k-points between the lines that a note describes, so a value can occasionally be off by several times what they show, above all where many bands cross near an edge, as in a supercell."}, "notes": ["Each mass is that of one parabolic band with as many holes and the same conductivity or Seebeck coefficient.", "The values without an axis are for grains of all orientations side by side.", "While one sign of carrier conducts, the coefficient depends on how the relaxation time changes with energy, and not on its length. The second set of values has scattering in proportion to the density of states, which in doped crystals missed measurements by more, nearly always falling short, and sometimes had the wrong sign.", "Doping only moves the Fermi level in the static crystal's bands, which is crude at 10²¹ per cm³. Phonon drag and polarons are left out, and whether the crystal can be so doped or so heated isn't calculated.", "The remaining notes are on the crystal's structure and ground state.", "The gap of an oxide of Zn, Cd, In or tetravalent Sn in r²SCAN is often half the real one."], "caution": "Some of these results are doubtful; see the notes after them.", "values": {"net_doping_per_cm3": [1e+18, 1e+19, 1e+20, 1e+21], "seebeck_coefficient_microvolt_per_K": {"300 K": [785, 586, 389, 195], "600 K": [854, 656, 457, 260], "900 K": [828, 690, 492, 294]}, "seebeck_coefficient_with_scattering_by_density_of_states_microvolt_per_K": {"300 K": [730, 532, 338, 163], "600 K": [822, 625, 428, 234], "900 K": [-655, 540, 475, 281]}, "seebeck_coefficient_by_axis_microvolt_per_K": {"a": {"300 K": [789, 591, 393, 199], "600 K": [860, 662, 464, 267], "900 K": [822, 697, 499, 302]}, "c": {"300 K": [781, 582, 385, 191], "600 K": [847, 649, 451, 253], "900 K": [835, 681, 483, 285]}}, "conductivity_over_relaxation_time_1e18_per_ohm_m_s": {"300 K": [0.023, 0.23, 2.3, 22], "600 K": [0.02, 0.2, 2.0, 20], "900 K": [0.019, 0.18, 1.8, 18]}, "conductivity_over_relaxation_time_by_axis_1e18_per_ohm_m_s": {"a": {"300 K": [0.017, 0.17, 1.7, 17], "600 K": [0.016, 0.16, 1.6, 15], "900 K": [0.015, 0.14, 1.4, 14]}, "c": {"300 K": [0.035, 0.35, 3.4, 33], "600 K": [0.029, 0.29, 2.9, 28], "900 K": [0.026, 0.25, 2.5, 24]}}, "undoped_seebeck_coefficient_microvolt_per_K": {"900 K": -429}, "undoped_seebeck_coefficient_with_scattering_by_density_of_states_microvolt_per_K": {"900 K": -610}, "undoped_seebeck_coefficient_by_axis_microvolt_per_K": {"a": {"900 K": -467}, "c": {"900 K": -361}}, "undoped_conductivity_over_relaxation_time_1e18_per_ohm_m_s": {"900 K": 0.01}, "undoped_conductivity_over_relaxation_time_by_axis_1e18_per_ohm_m_s": {"a": {"900 K": 0.0095}, "c": {"900 K": 0.011}}, "undoped_carriers_of_each_sign_per_cm3": {"900 K": 7.4e+16}, "fermi_level_below_the_valence_band_top_eV": {"300 K": [-0.17, -0.11, -0.05, 0.02], "600 K": [-0.39, -0.27, -0.15, -0.03], "900 K": [-0.63, -0.46, -0.28, -0.09]}, "conductivity_mass_in_electron_masses": {"300 K": [1.2, 1.2, 1.2, 1.3], "600 K": [1.4, 1.4, 1.4, 1.4], "900 K": [1.6, 1.6, 1.6, 1.6]}, "seebeck_mass_in_electron_masses": {"300 K": [9.6, 9.6, 9.5, 9.2], "600 K": [8.2, 8.2, 8.1, 8.0], "900 K": [7.1, 7.1, 7.1, 7.0]}, "highest_power_factor_over_relaxation_time_1e10_W_per_m_K2_s": {"300 K": 85, "600 K": 130, "900 K": 150}, "doping_at_that_power_factor_per_cm3": {"300 K": 1e+21, "600 K": 1e+21, "900 K": 1e+21}, "seebeck_coefficient_at_that_power_factor_microvolt_per_K": {"300 K": 195, "600 K": 260, "900 K": 294}, "gap_of_these_bands_eV": 1.24}, "structure": {"cell": {"a": 3.197, "c": 8.001}, "sites": [["Mg", "1a", 0, 0, 0], ["Cd", "2d", "1/3", "2/3", 0.3234], ["O", "1b", 0, 0, 0.5], ["O", "2d", "1/3", "2/3", 0.858]], "relaxed_in": "r²SCAN", "starting_structure": "a calculated one from the Open Quantum Materials Database"}, "ground_state": {"method": "r²SCAN", "program": "dft", "energy_above_hull_meV_per_atom": 52, "magnetic_order": "none"}, "notes_on_the_results": {"notes": ["The undoped crystal's own electrons and holes change the coefficient by 10 μV/K or more up to 10¹⁸ per cm³ at 900 K, and the second set's often at heavier doping and lower temperature too. Those values hang on the gap, and on giving electrons and holes the same relaxation time. r²SCAN usually makes a gap too narrow. HSE06 gives these bands a gap of 2.08 eV.", "The bands have a gap of 1.24 eV, against a gap of 1.25 eV without spin–orbit coupling.", "Within 0.3 eV of their top, the valence bands have maxima at L (3 valleys), at Γ (one valley, shared by 2 bands, 0.01 eV lower), at a point near k = (0.2, 0.2, 0) (6 valleys, 0.01 eV lower) and at L (3 valleys, 0.14 eV lower). Here k is in the reciprocal axes of the conventional cell. Valleys with a barrier of under 15 meV between them count as one. Where two bands cross, the interpolation can make the crossing look like a valley.", "The sums count the calculated bands' states within 1.2 eV of the band edges, with BoltzTraP2's limit on the Fermi function's argument (fd._FD_XMAX) set to 60. For the second set, our script finds the mean squared velocity at each energy in bins of 0.005 meV, on up to eight randomly shifted k-meshes.", "BoltzTraP2 interpolated the bands from 1,790 k-points that symmetry leaves distinct, and misses further points near the edges by about 1 meV. The crystal's lattice planes lie up to 8.0 Å apart, so each k-point near a band edge was put on a line of 16 across the zone, at right angles to those planes. As a check, the sums were repeated with lines of half as many, and with a Fourier series that is smoother from one line to the next, each time with other random shifts. That changes the given tables of Seebeck coefficients and conductivities by 1% or less, with a coefficient's size taken as at least 86 μV/K and at most 500.", "The undoped values hang on the gap, and the coefficient above all on the assumption that electrons and holes have the same relaxation time. At 900 K they hold only for a perfect crystal, since a real one's defects can outnumber so few carriers. At 300 and 600 K so few carriers cross the gap that they aren't given.", "The highest power factor is sought among the dopings of 10¹⁷ to 10²¹ per cm³ that give the coefficient the carriers' own sign, and leave the Fermi level within 0.5 eV of the gap. At 300, 600 and 900 K it is still rising at one of those limits."]}, "run_times": {"this_property": ["r²SCAN+SOC single point with band energies (6 atoms, 144 k-points, bands at 69 k-points): 16 s on 4 vCPUs (Intel Xeon).", "r²SCAN+SOC single point with band energies, 2 runs (6 atoms, 144 k-points): 15 s (bands at 265 k-points) and 21 s (bands at 284 k-points) on 16 vCPUs (Intel Xeon).", "r²SCAN+SOC single point with band energies, 5 runs (6 atoms, 144 k-points, bands at 242 k-points): 25 s to 5.0 min each on 4 vCPUs (Intel Xeon), summing to 7.0 min.", "BoltzTraP2, band interpolation and Boltzmann transport, 3 runs (6 atoms, 8 bands): from 35 s to 42 s (both of those: 1,790 irreducible k-points) on 4 vCPUs (AMD EPYC), summing to 1.9 min.", "BoltzTraP2, band interpolation and search for valleys (6 atoms, 8 bands, 586 irreducible k-points): 5 s on 4 vCPUs (Intel Xeon).", "Together these used 46 vCPU-minutes."]}}